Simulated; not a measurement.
{"formula": "C22H22O4", "space_group": "P-1", "property": "spin–orbit splittings at the band edges", "method": {"name": "r²SCAN with spin–orbit coupling", "program": "dft", "known_error": "In our tests on 11 semiconductors with no atom heavier than tellurium, r²SCAN's split-off energies were typically 5% under the measured ones (in Carrier and Wei, arXiv:cond-mat/0403409), while its gaps are usually too narrow, and its spin splittings have had only one test against measurement (Sakano et al., arXiv:1205.3005)."}, "notes": ["The bands, and so the gap, were made self-consistent with spin–orbit coupling, with no atom moved.", "The crystal has an inversion, which with time reversal keeps every level twofold, so no band's spins are split.", "Coordinates of k are in the reciprocal axes of the conventional cell.", "The remaining notes are on the crystal's structure and ground state.", "In a crystal of molecules, the gap in r²SCAN+rVV10 was typically 35 to 45% narrower than by G₀W₀ in our tests."], "values": {"r²SCAN_gap_without_the_coupling_eV": 2.22, "r²SCAN_gap_with_the_coupling_eV": 2.22, "valence_top_at": "zone-boundary point k = (0.5, 0, −0.5)", "conduction_bottom_at": "zone-boundary point k = (0, 0.5, −0.5)", "valence_spin_splitting_meV": 0, "valence_spin_splitting_coefficient_α_eV_Å": 0, "conduction_spin_splitting_meV": 0, "conduction_spin_splitting_coefficient_α_eV_Å": 0}, "structure": {"cell": {"a": 5.301, "b": 7.18, "c": 11.591, "alpha": 102.64, "beta": 93.18, "gamma": 101.87}, "sites": [["C", "2i", 0.0556, 0.3005, 0.0559], ["C", "2i", 0.0757, 0.4596, 0.2638], ["C", "2i", 0.0854, 0.1332, 0.7388], ["C", "2i", 0.1159, 0.02, 0.4709], ["C", "2i", 0.1306, 0.9714, 0.3527], ["C", "2i", 0.1874, 0.4354, 0.1575], ["C", "2i", 0.1714, 0.6478, 0.728], ["C", "2i", 0.181, 0.2818, 0.9426], ["C", "2i", 0.1896, 0.8091, 0.9365], ["C", "2i", 0.3016, 0.7828, 0.8301], ["C", "2i", 0.293, 0.6185, 0.6136], ["H", "2i", 0.1809, 0.568, 0.341], ["H", "2i", 0.2098, 0.4738, 0.5563], ["H", "2i", 0.2488, 0.4259, 0.9241], ["H", "2i", 0.2928, 0.0954, 0.5281], ["H", "2i", 0.3176, 1.0041, 0.3193], ["H", "2i", 0.2935, 0.9138, 0.015], ["H", "2i", 0.3486, 0.2154, 0.9466], ["H", "2i", 0.3762, 0.5266, 0.1546], ["H", "2i", 0.2623, 0.7275, 0.5643], ["H", "2i", 0.5018, 0.6336, 0.6298], ["H", "2i", 0.4951, 0.8669, 0.8265], ["O", "2i", 0.0042, 0.8361, 0.1539], ["O", "2i", 0.3116, 0.1891, 0.7243]], "relaxed_in": "r²SCAN+rVV10", "starting_structure": "a measured one from the Crystallography Open Database"}, "ground_state": {"method": "r²SCAN+rVV10", "program": "dft", "energy_above_hull_meV_per_atom": 182, "magnetic_order": "none"}, "notes_on_the_results": {"notes": ["Without the coupling, neither edge is a threefold level that lies clear of the other bands, so no split-off energy is given.", "The remaining notes are on the crystal's structure and ground state.", "Its volume ends 9% smaller than in the measured structure from which it began. The calculation leaves out thermal and zero-point expansion."]}, "run_times": {"this_property": ["r²SCAN single point, 2 runs (48 atoms): 7 s (24 k-points) and 15 s (105 k-points) on 16 vCPUs (AMD EPYC).", "r²SCAN single point with band energies, 3 runs (48 atoms, 24 k-points): from 6 s (bands at 30 k-points) to 15 s (bands at 108 k-points) on 16 vCPUs (AMD EPYC), summing to 28 s.", "r²SCAN+SOC single point with band energies (48 atoms, 24 k-points, with a search for the band edges over many further k-points): 20 s on 16 vCPUs (AMD EPYC).", "Together these used 19 vCPU-minutes."]}}